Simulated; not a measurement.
{"formula": "Ba(IO3)2", "space_group": "C2/c", "property": "relaxed structure and formation energy", "method": {"name": "r²SCAN", "program": "our DFT code", "known_error": "On oxides and halides in our tests, it missed measured formation enthalpies by 0.07 eV per atom and volumes by 1% on average. Its competing phases and elements may have used one too. Put on one zero, their energies agreed within 0.13 meV per atom in nine of ten, but about one magnetic run in fifty ended in another state."}, "notes": ["A learned potential took the relaxation's first steps, and DFT finished it. No distortion of lower symmetry was looked for, except any that an order of spins or orbitals brings, so the crystal may be unstable against one.", "The values with spin–orbit coupling rest on a further run, with no atom moved. All the others leave it out. In our tests on six compounds, our DFT code and VASP differed by 0.01 eV per atom on average in the coupling's effect on the formation energy.", "The hull is built from a list of measured and predicted phases of these elements, in the same method. Most of those were relaxed by a learned potential and then loosely by DFT, which in a few left the potential's cell as it was.", "A label such as O1 counts that element's sites, in the structure's order.", "The formation energy is relative to bcc Ba, solid I₂ and O₂ molecules.", "The gap in r²SCAN is typically 20 to 30% too narrow, by our tests."], "values": {"formation_energy_eV_per_atom": -1.14, "energy_above_hull_meV_per_atom": 0, "cohesive_energy_eV_per_atom": 3.54, "band_gap_eV": 4.13, "gap_is_direct": false, "least_direct_gap_eV": 4.2, "density_g_per_cm3": 4.81, "volume_Å3_per_atom": 18.68, "magnetic_order": "none", "formation_energy_with_spin_orbit_eV_per_atom": -1.126, "band_gap_with_spin_orbit_eV": 4.09, "least_direct_gap_with_spin_orbit_eV": 4.15, "dimensions_of_bonding": 3, "is_polar": false, "nearest_neighbours_Å": {"I–O": 1.81, "Ba–O": 2.76}, "neighbours": {"Ba": "10 O at 2.76 to 3.12 Å", "I": "3 O (2 at 1.81 and 1 at 1.82 Å) [IO₃ trigonal pyramid]", "O1": "1 I at 1.81 Å and 1 Ba at 2.79 Å", "O2": "1 I at 1.81 Å and 2 Ba at 2.76 and 2.91 Å", "O3": "1 I at 1.82 Å and 2 Ba at 2.84 and 3.12 Å"}, "lowest_mixture_of_other_formulas": [{"formula": "I2O5", "space_group": "P2_1/c", "share_of_atoms": 0.56, "formation_energy_eV_per_atom": -0.221, "structure_is_from": "the Materials Project"}, {"formula": "Ba5I2O12", "space_group": "Pnma", "share_of_atoms": 0.422, "formation_energy_eV_per_atom": -2.07, "structure_is_from": "the Materials Project"}, {"formula": "I2", "share_of_atoms": 0.018}], "energy_above_that_mixture_meV_per_atom": -142}, "measured": ["The measured enthalpy of formation is −1.183 eV per atom, taken here to be of the form with space group C2/c (quoted from Dean, Lange's Handbook of Chemistry, 1979).", "A measured enthalpy of formation is usually for about 298 K, and from the elements in their standard states. It includes zero-point motion and the heat that the compound and its elements take up from 0 K, which a calculated formation energy leaves out.", "Measured: density 5.23 g/cm³ (293 K).", "Measured: formation enthalpy -1048 kJ/mol, or -1.207 eV/atom (monoclinic).", "Measured: formation enthalpy -1027 kJ/mol (298 K)."], "structure": {"cell": {"a": 12.508, "b": 8.077, "c": 8.496, "beta": 128.44}, "sites": [["Ba", "4e", 0, 0.1386, 0.25], ["I", "8f", 0.1822, 0.4703, 0.6934], ["O", "8f", 0.0834, 0.3416, 0.0783], ["O", "8f", 0.1465, 0.055, 0.6506], ["O", "8f", 0.1842, 0.3991, 0.4926]], "relaxed_in": "r²SCAN", "before_relaxation": {"source": "a calculated one from the Materials Project", "space_group": "C2/c", "cell": {"a": 12.538, "b": 7.984, "c": 8.495, "beta": 128.52}, "sites": [["Ba", "4e", 0, 0.1328, 0.25], ["I", "8f", 0.1808, 0.4714, 0.6896], ["O", "8f", 0.081, 0.3392, 0.0738], ["O", "8f", 0.1491, 0.0598, 0.6563], ["O", "8f", 0.1823, 0.4007, 0.488]]}}, "notes_on_the_results": {"notes": ["Through its 10 O, Ba shares edges with 4 Ba and 2 I, and corners with 6 I. Through its 3 O, I shares an edge with 1 Ba, and corners with 3 Ba.", "Another structure of this formula, one built by analogy in space group Fdd2, lies 28 meV per atom above the crystal.", "The relaxed crystal is itself among the listed phases, one from the Materials Project, and the Materials Project or the COD lists a sample in its space group.", "No moments survive from a start with parallel spins.", "The band gap is indirect, from a point near k = (0.33, 0.03, −0.02) to the zone-boundary point k = (0.5, 0.5, 0). The least direct gap lies at a point near k = (0.51, 0.35, −0.01). Here k is in the reciprocal axes of the conventional cell."]}, "run_times": {"relaxation_and_ground_state": ["Our DFT code, r²SCAN single point, 2 runs (18 atoms): 11 s (24 k-points) and 21 s (3×3×3 k-mesh, spin-polarised) on 4 vCPUs (AMD EPYC).", "Our DFT code, r²SCAN single point (18 atoms, 5×5×5 k-mesh): 10 s on 16 vCPUs (AMD EPYC).", "Our DFT code, r²SCAN relaxation (18 atoms, 3×3×3 k-mesh, 7 steps): 10 s on 16 vCPUs (AMD EPYC).", "Our DFT code, r²SCAN single point with band energies, 2 runs (18 atoms, 3×3×3 k-mesh): 8 s (bands at 37 k-points) and 11 s (bands at 70 k-points) on 16 vCPUs (AMD EPYC).", "Our DFT code, r²SCAN single point with band energies (18 atoms, 3×3×3 k-mesh, bands at 15 k-points): 13 s on 4 vCPUs (AMD EPYC).", "Our DFT code, r²SCAN+SOC single point with band energies (18 atoms, 24 k-points, bands at 12 k-points): 16 s on 16 vCPUs (AMD EPYC).", "Together these used 18 vCPU-minutes."]}}